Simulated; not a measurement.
{"formula": "HgIn2S4", "space_group": "Fd-3m", "property": "orbital make-up of the electronic states", "method": {"name": "r²SCAN, with Löwdin's projections of the states", "program": "our DFT code", "known_error": "In our tests on 61 crystals, our DFT code and VASP agreed within 0.05 eV on a centre and 1 point on a share nine times in ten, but another choice of orbitals often changes a share by 10 to 60% of itself, and typically moves a centre by 0.1 eV, or by 0.3 for an early metal's d and 0.7 for a metal's p."}, "notes": ["Our DFT code projects the states on free atoms' orbitals, made orthogonal by Löwdin's method, and our own script averages over energy, so counts and shares are approximate.", "A shell's centre is the mean energy of the middle 80% of its filled states, over all its element's atoms, and its marks are the means around their 10% and 90% points. Its count includes its share of the bonds, so a formally empty shell has one too.", "Energies are from the valence-band top, and states are counted down to −17 eV. A shell may have gaps between its marks, so its centre is a mean and needn't be a level. Weight in a distant band can pull a mark far out, and the centre too.", "The shares of the highest filled and the lowest empty state are means over any states that are degenerate with them. Those within 0.3 eV can differ, since a flatter band nearby can outweigh that state.", "These states are calculated without spin–orbit coupling, which would split Hg 5d and In 5p."], "caution": "Some of these results are doubtful; see the notes after them.", "structure": {"origin_choice": 2, "cell": {"a": 10.943}, "sites": [["Hg", "8a", 0.125, 0.125, 0.125], ["In", "16d", 0.5, 0.5, 0.5], ["S", "32e", 0.2601, 0.2601, 0.2601]], "relaxed_in": "r²SCAN", "starting_structure": "a measured one from the Crystallography Open Database"}, "values": {"filled_shells": {"Hg 5d": {"electrons_per_atom": 9.9, "centre_eV": -6.05, "lower_mark_eV": -6.5, "upper_mark_eV": -4.4}, "In 5s": {"electrons_per_atom": 0.9, "centre_eV": -5.69, "lower_mark_eV": -12.6, "upper_mark_eV": -3.2}, "In 5p": {"electrons_per_atom": 1.5, "centre_eV": null, "lower_mark_eV": null, "upper_mark_eV": -1.4}, "S 3p": {"electrons_per_atom": 4.8, "centre_eV": -2.02, "lower_mark_eV": -5.3, "upper_mark_eV": -0.3}}, "shares_within_0.3_eV_of_the_valence_band_top_percent": {"S 3p": 94, "Hg 5d": 3, "In 5p": 1, "the rest": 2}, "shares_within_0.3_eV_of_the_conduction_band_bottom_percent": {"In 5s": 24, "S 3p": 11, "In 5p": 1, "the rest": 64}, "shares_of_the_highest_filled_state_percent": {"S 3p": 94, "Hg 5d": 4, "the rest": 2}, "shares_of_the_lowest_empty_state_percent": {"In 5s": 28, "S 3p": 1, "the rest": 71}}, "ground_state": {"method": "r²SCAN", "program": "our DFT code", "energy_above_hull_meV_per_atom": 0, "magnetic_order": "none"}, "notes_on_the_results": {"notes": ["Part of In 5p lies far down, among the s bands, which pull its lower mark down to −12.6 eV, and can pull its centre too, which comes out at −5.88 eV, so neither is given as a value.", "At the conduction-band bottom the band is so light that few k-points lie near it, so the shares within 0.3 eV of it may be off by 10 points.", "The rest of the states lies in shells that aren't named, such as most elements' outer s, or in no orbital, as between the atoms. At the conduction-band bottom it is so large that the named shells are a poor description. Most metals' empty p shells aren't projected on, so their neighbours' counts and shares take in part of that weight.", "The remaining notes are on the crystal's structure and ground state.", "Learned potentials relaxed some other structures of this formula and put them higher, and DFT didn't calculate them, so one may still be lower.", "Without spin–orbit coupling, a narrow gap in r²SCAN of a compound of Sb, Te, Hg or Tl can be too wide as well as too narrow."]}, "run_times": {"this_property": ["Our DFT code, r²SCAN single point with density of states (14 atoms, 5×5×5 k-mesh, 9×9×9 k-mesh for the density of states): 8 s on 16 vCPUs (AMD EPYC)."]}}